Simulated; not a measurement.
{"formula": "Cs2WBr4Cl2", "space_group": "C2/m", "property": "refractive index and optical absorption", "method": {"name": "r²SCAN+U+rVV10 by independent particles, moved to HSE06's gap, without excitons, local fields, phonons or spin–orbit coupling", "program": "dft", "known_error": "We have no test on magnets, and in our tests on 54 other crystals with direct gaps over 1.2 eV, it missed the refractive index measured below the gap by 3% on average."}, "notes": ["In a magnet one shift for all transitions is crude, and those within an ion's own shell, which colour many such crystals, are missing. If p, d or f levels of W form a band edge, spin–orbit coupling mixes them, which can brighten a weak or forbidden transition, though not one that parity forbids, and can shrink the spread between polarisations.", "Spin–orbit coupling, which is left out, may change the gap and this spectrum.", "The onsets share the error of HSE06's gap. In our one test on a magnet of a 4d or 5d metal HSE06's gap was about 2 eV wider than the measured one, and in 44 magnetic insulators of 3d metals it missed by 0.7 eV on average.", "The remaining notes are on the crystal's structure and ground state.", "The magnetic orders were compared without spin–orbit coupling, which is strong on W, and can change which is lowest.", "r²SCAN+U+rVV10 can choose the wrong magnetic order, or give one to a crystal that really has none."], "caution": "Some of these results are doubtful; see the notes after them.", "values": {"refractive_index_at_long_wavelengths": 2.0, "electronic_permittivity": 4.02, "refractive_index_at_589_nm": 2.19, "refractive_index_at_589_nm_by_polarisation": {"at 15° from a": 2.11, "at 15° from b": 2.17, "along c": 2.27}, "birefringence_at_long_wavelengths": 0.028, "birefringence_at_589_nm": 0.161, "abbe_number": null, "onset_of_direct_absorption_at_1_per_μm_eV": 1.54, "onset_above_band_gap_eV": 0.32, "onset_of_direct_absorption_at_10_per_μm_eV": 3.27, "direct_absorption_at_589_nm_per_μm": 0.25, "efficiency_of_an_ideal_solar_cell_0.5_μm_thick_by_direct_absorption_percent": 17.8}, "structure": {"cell": {"a": 12.683, "b": 7.463, "c": 6.139, "beta": 89.48}, "sites": [["Cs", "4i", 0.3344, 0, 0.2589], ["W", "2a", 0, 0, 0], ["Br", "8j", 0.0853, 0.2446, 0.2342], ["Cl", "4i", 0.1525, 0, 0.7716]], "relaxed_in": "r²SCAN+U+rVV10 (U = 3 eV on W)", "starting_structure": "a calculated one from the Alexandria database"}, "ground_state": {"method": "r²SCAN+U+rVV10", "program": "dft", "energy_above_hull_meV_per_atom": 25, "magnetic_order": "antiferromagnetic"}, "notes_on_the_results": {"notes": ["Every transition is moved down by 0.16 eV, which makes the least direct gap 1.33 eV, as in HSE06. The band gap in HSE06 is 1.22 eV, and without phonons nothing is absorbed between the two.", "The transition across r²SCAN+U+rVV10's least direct gap is forbidden or nearly so: its Kane energy 2|p|²/m is under 0.01 eV. No transition at that point up to 3.0 eV higher has a mean Kane energy of 1 eV.", "Some polarisation reaches 1 per μm at 1.36 eV, but from 1.88 to 2.16 eV none does, and only at 2.33 eV do they all. The first polarisation lies at 31° from a and the last at 6° from a, 27° apart. In between, the strongest absorption falls back to 0.05 per μm, at 1.96 eV.", "Up to 8 eV, the mean ε₂, smoothed by 0.1 eV, has 5 peaks, of which the lowest in energy and the most prominent are 0.28 at 1.6 eV, 1.3 at 3.4 eV, 2.6 at 5.4 eV and 3.8 at 7.1 eV.", "Light of 589 nm lies above the direct gap, so the index there is the real part of a complex one, which we haven't tested and which can change fast with the wavelength. The mean index rises by 0.0451 from 656 to 486 nm, for an Abbe number of 26.4, which doesn't count, since the crystal absorbs at or near those wavelengths.", "Sunlight (AM1.5G) offers 39.0 mA/cm² above the band gap of 1.22 eV, of which a film 500 nm thick on a mirror, with no reflection at its front, absorbs 21.3 by direct transitions. With only the radiative loss of a perfect absorber with that gap, a film's efficiency would be 17.8%.", "A weaker band lies below the main absorption, and the onset at 1 per μm may be either's.", "The remaining notes are on the crystal's structure and ground state.", "The gap in r²SCAN+U+rVV10 may be too narrow, but a U on Mo or W can also open a gap in a crystal that is really a metal."]}, "run_times": {"this_property": ["HSE06 single point with band energies, 2 runs (18 atoms, 18 k-points, bands at 6 k-points, spin-polarised): 56 to 63 s each on 32 vCPUs (AMD EPYC).", "PBEsol+U single point, 2 runs (18 atoms, 4 k-points, spin-polarised): 9 to 11 s each on 4 vCPUs.", "PBEsol+U search for the lowest filling of the orbitals (18 atoms, 4 k-points, spin-polarised, light settings): 37 s on 4 vCPUs (AMD EPYC).", "r²SCAN+U+rVV10 single point with independent-particle optics (18 atoms, 108 k-points, 185 bands, k·p interpolation between the k-points, spin-polarised): 4.0 min on 16 vCPUs (Intel Xeon).", "r²SCAN+U+rVV10 single point with independent-particle optics (18 atoms, 108 k-points, 1 k-point for the optics, 40 empty bands, spin-polarised): 2.4 min on 16 vCPUs (Intel Xeon).", "Together these used 2.8 vCPU-hours."]}}